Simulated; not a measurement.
{"formula": "C13H15CuN3O6S", "space_group": "P-1", "property": "orbital make-up of the electronic states", "method": {"name": "r²SCAN+rVV10, with Löwdin's projections of the states", "program": "our DFT code", "known_error": "In our tests on 61 crystals, our DFT code and VASP agreed within 0.05 eV on a centre and 1 point on a share nine times in ten, but another choice of orbitals often changes a share by 10 to 60% of itself, and typically moves a centre by 0.1 eV, or by 0.3 for an early metal's d and 0.7 for a metal's p."}, "notes": ["Our DFT code projects the states on free atoms' orbitals, made orthogonal by Löwdin's method, and our own script averages over energy, so counts and shares are approximate.", "A shell's centre is the mean energy of the middle 80% of its filled states, over all its element's atoms, and its marks are the means around their 10% and 90% points. Its count includes its share of the bonds, so a formally empty shell has one too.", "What a shell has below the lowest energy that is counted, as in the 2s bands of N, O and F, is left out, so its count can be short.", "Energies are from the valence-band top, and states are counted down to −12 eV. A shell may have gaps between its marks, so its centre is a mean and needn't be a level. Weight in a distant band can pull a mark far out, and the centre too.", "The shares of the highest filled and the lowest empty state are means over any states that are degenerate with them. Those within 0.3 eV can differ, since a flatter band nearby can outweigh that state.", "The rest of the states lies in shells that aren't named, such as most elements' outer s, or in no orbital, as between the atoms. Most metals' empty p shells aren't projected on, so their neighbours' counts and shares take in part of that weight.", "The remaining notes are on the crystal's structure and ground state.", "r²SCAN binds monovalent Cu in oxides too weakly against divalent Cu and the metal, by about 0.1 eV for each Cu atom in our test against measurement. So it makes Cu₂O unstable against CuO and Cu, though the real one is stable.", "Without a U, the gap in r²SCAN+rVV10 of a compound with moments on an open d shell can be several times too narrow.", "r²SCAN+rVV10 can choose the wrong magnetic order, or give one to a crystal that really has none."], "caution": "The crystal's structure or ground state is in some doubt; see the notes after the results.", "values": {"filled_shells": {"N 2p": {"electrons_per_atom": 3.6, "centre_eV": -5.43, "lower_mark_eV": -9.0, "upper_mark_eV": -2.2}, "H 1s": {"electrons_per_atom": 0.6, "centre_eV": -6.36, "lower_mark_eV": -9.3, "upper_mark_eV": -3.7}, "Cu 3d": {"electrons_per_atom": 9.3, "centre_eV": -2.13, "lower_mark_eV": -4.5, "upper_mark_eV": -0.6}, "C 2p": {"electrons_per_atom": 2.6, "centre_eV": -5.44, "lower_mark_eV": -9.1, "upper_mark_eV": -2.1}, "O 2p": {"electrons_per_atom": 4.9, "centre_eV": -3.57, "lower_mark_eV": -7.5, "upper_mark_eV": -1.2}, "S 3p": {"electrons_per_atom": 1.3, "centre_eV": -6.5, "lower_mark_eV": -7.9, "upper_mark_eV": -4.6}}, "shares_within_0.3_eV_of_the_valence_band_top_percent": {"Cu 3d": 32, "N 2p": 31, "O 2p": 21, "C 2p": 5, "H 1s": 2, "the rest": 9}, "shares_within_0.3_eV_of_the_conduction_band_bottom_percent": {"C 2p": 37, "Cu 3d": 29, "N 2p": 22, "O 2p": 5, "H 1s": 1, "the rest": 6}, "shares_of_the_highest_filled_state_percent": {"Cu 3d": 32, "N 2p": 31, "O 2p": 22, "C 2p": 4, "H 1s": 2, "the rest": 9}, "shares_of_the_lowest_empty_state_percent": {"Cu 3d": 57, "N 2p": 20, "O 2p": 9, "C 2p": 4, "H 1s": 1, "the rest": 9}, "other_spins_edge_below_the_valence_band_top_eV": 0.33, "other_spins_edge_above_the_conduction_band_bottom_eV": 0.1, "top_and_bottom_have_opposite_spins": true}, "structure": {"cell": {"a": 6.817, "b": 9.433, "c": 11.304, "alpha": 80.96, "beta": 80.84, "gamma": 86.3}, "sites": [["N", "2i", 0.1544, 0.2399, 0.4245], ["N", "2i", 0.1912, 0.3511, 0.1558], ["N", "2i", 0.2648, 0.6032, 0.1975], ["H", "2i", 0.0165, 0.2036, 0.4238], ["H", "2i", 0.0404, 0.2351, 0.6105], ["H", "2i", 0.0892, 0.074, 0.0278], ["H", "2i", 0.1057, 0.1445, 0.2264], ["H", "2i", 0.1694, 0.253, 0.8403], ["H", "2i", 0.253, 0.1596, 0.3997], ["H", "2i", 0.2629, 0.497, 0.8612], ["H", "2i", 0.2845, 0.7299, 0.3263], ["H", "2i", 0.333, 0.697, 0.8946], ["H", "2i", 0.3624, 0.9497, 0.1767], ["H", "2i", 0.3523, 0.5933, 0.6704], ["H", "2i", 0.3822, 0.9312, 0.9532], ["H", "2i", 0.3999, 0.2303, 0.6643], ["H", "2i", 0.4296, 0.7424, 0.6912], ["H", "2i", 0.4777, 0.1691, 0.5227], ["Cu", "2i", 0.2181, 0.4204, 0.3085], ["C", "2i", 0.1341, 0.1805, 0.0321], ["C", "2i", 0.1428, 0.2197, 0.1442], ["C", "2i", 0.1756, 0.2651, 0.5478], ["C", "2i", 0.1779, 0.2805, 0.9287], ["C", "2i", 0.1986, 0.4251, 0.5515], ["C", "2i", 0.2284, 0.417, 0.9404], ["C", "2i", 0.2333, 0.4494, 0.0557], ["C", "2i", 0.2769, 0.5916, 0.0794], ["C", "2i", 0.2955, 0.729, 0.2298], ["C", "2i", 0.3218, 0.7083, 0.9893], ["C", "2i", 0.352, 0.1787, 0.5946], ["C", "2i", 0.3387, 0.8504, 0.1452], ["C", "2i", 0.3519, 0.8392, 0.023], ["O", "2i", 0.1518, 0.0226, 0.7777], ["O", "2i", 0.2009, 0.9325, 0.5829], ["O", "2i", 0.1948, 0.4633, 0.652], ["O", "2i", 0.2204, 0.5098, 0.4511], ["O", "2i", 0.4793, 0.9299, 0.6943], ["O", "2i", 0.4469, 0.6384, 0.7087], ["S", "2i", 0.2886, 0.0019, 0.6681]], "relaxed_in": "r²SCAN+rVV10", "starting_structure": "a measured one from the Crystallography Open Database"}, "ground_state": {"method": "r²SCAN+rVV10", "program": "our DFT code", "energy_above_hull_meV_per_atom": 196, "magnetic_order": "ferromagnetic", "kind_of_order_is_decided_in_this_method": false}, "notes_on_the_results": {"notes": ["The remaining notes are on the crystal's structure and ground state.", "Its volume ends 5% smaller than in the measured structure from which it began. The calculation leaves out thermal and zero-point expansion.", "The magnetic order is undecided, since the lowest states are too close to rank with confidence."]}, "run_times": {"this_property": ["Our DFT code, r²SCAN+rVV10 single point with density of states (78 atoms, 36 k-points, 270-point k-mesh for the density of states, spin-polarised): 8.4 min on 16 vCPUs (Intel Xeon)."]}}